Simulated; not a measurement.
{"formula": "CuZn", "space_group": "Pm-3m", "property": "dilute substitutional solute", "of": {"solute": "Al"}, "method": {"name": "r²SCAN supercell, relaxed in a fixed cell and corrected for its strain", "program": "dft", "known_error": "In pure non-magnetic metals, plain r²SCAN missed 22 measured heats of solution by 0.13 eV on average and up to 0.5, 32 changes of volume by 0.6 Å³ and up to 3.8, with transition metals' the worst, and 18 bindings with a vacancy by 0.07 eV and up to 0.2, and all three heats at saturation were 0.3 to 0.7 eV too high; no compound was checked."}, "notes": ["One atom of Al took the place of one of Zn or Cu in a supercell of 64 atoms that repeats every 10.1 Å, and the atoms were relaxed in the fixed cell. Each of two unlike sites was calculated."], "caution": "The crystal's structure or ground state is in some doubt; see the notes after the results.", "structure": {"cell": {"a": 2.919}, "sites": [["Cu", "1a", 0, 0, 0], ["Zn", "1b", 0.5, 0.5, 0.5]], "relaxed_in": "r²SCAN", "starting_structure": "a measured one from the Crystallography Open Database"}, "values": {"replaces": "Zn", "heat_of_solution_from_its_element_eV": -0.54, "chemical_potential_of_the_replaced_atom_for_that_heat_from_its_element_eV": -0.18, "heat_of_solution_at_saturation_eV": 0.14, "change_of_volume_Å3_per_solute_atom": 0.8, "strongest_binding_with_a_neighbouring_vacancy_that_is_not_rare_at_that_chemical_potential_eV": 0.0, "that_vacancy_is_of": "Cu"}, "ground_state": {"method": "r²SCAN", "program": "dft", "energy_above_hull_meV_per_atom": 2, "magnetic_order": "none"}, "notes_on_the_results": {"notes": ["Its heat of solution on Zn is −0.54 eV, counted from fcc Al (space group Fm-3m), so dissolving it gives off heat. That is for the growth of the host that favours the solute most, with a chemical potential, counted from the element at 0 K, of −0.18 eV for Zn, in equilibrium with solid Cu₅Zn₈ from the Materials Project and solid Cu₃Zn (structure by analogy). The heat would be 0.18 eV on Cu, in the growth that favours each. At saturation the heat on Zn is 0.14 eV, with chemical potentials, counted from the elements at 0 K, of −0.68 eV for Al and −0.18 eV for Zn, in equilibrium with solid Cu₅Zn₈ from the Materials Project, solid Cu₃Zn (structure by analogy) and solid Cu₁₀Al₃ (structure by analogy). That heat depends on how stable solid Cu₃Zn and solid Cu₁₀Al₃ really are, for which only a predicted structure was used. The higher the heat at saturation, the less dissolves.", "With the Al on Zn, relaxing moves the nearest atoms: 8 Cu by under 0.01 Å; 6 Zn by under 0.01 Å. The Al stays on the site, and as nearest neighbours has 8 Cu at 2.53 Å and 6 Zn at 2.92 Å. By the cell's stress and the host's bulk modulus, each atom of Al would swell the crystal by 0.8 Å³, or 6% of a mean atom's volume. This state has no moments, and no run started with one on the solute.", "On Cu the Al would change the volume by +4.2 Å³, and has 8 Zn at 2.60 Å and 6 Cu at 2.87 Å.", "Its binding energy with a vacancy of Cu at 2.53 Å is 0.00 eV, which is too little to tell from none. There the Al, which is on Zn, moves 0.07 Å towards the empty site. With other neighbours it is 0.06 eV for Zn at 2.92 Å. Each is counted from the solute and the vacancy in cells of their own, with every cell corrected for its strain. A lone vacancy takes 0.34 eV on Cu and 1.03 eV on Zn, in the growth for which the heat of solution is given. A kind that takes over 0.3 eV more than the cheapest is rare, and its binding doesn't count.", "No site between the atoms was calculated. Each cell was relaxed again after the Al, or a lone vacancy's neighbour, had been pushed 0.3 Å off its place, so that no symmetry could hold it. That gained no more than 0.02 eV. A lower form may still have been missed. Zero-point motion and the entropy of vibrations are left out.", "The remaining notes are on the crystal's structure and ground state.", "Learned potentials relaxed some other structures of this formula and put them higher, and DFT didn't calculate them, so one may still be lower."]}, "run_times": {"this_property": ["Choice of a supercell: 2 s on 16 vCPUs (Intel Xeon).", "r²SCAN single point, 3 runs (2 atoms, 6,912 k-points): 4 to 6 s each on 4 vCPUs (AMD EPYC), summing to 14 s.", "r²SCAN single point, 14 runs: from 16 s (63 atoms, 3×3×3 k-mesh, spin-polarised) to 2.4 min (64 atoms, 6×6×6 k-mesh) on 16 vCPUs, summing to 15 min.", "r²SCAN relaxation in a fixed cell, 18 runs (3×3×3 k-mesh): from 13 s (64 atoms, 2 steps) to 2.8 min (64 atoms, 4 steps) on 16 vCPUs, summing to 17 min.", "Together these used 8.4 vCPU-hours.", "Its runs, timed or not, include those on the perfect crystal, but not any shared ones behind its elements' energies and its competing phases."]}}